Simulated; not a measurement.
{"film": "amorphous InGaZnO₄", "defect": "an oxygen vacancy", "method": "Plane-wave PAW DFT in VASP 6.6.1, with the potentials In_d, Ga_d_GW, Zn, O and H, at 450 eV, in a periodic amorphous cell of about 72 metal atoms, made self-consistent at the one k-point (¼, ¼, ¼). Each run begins with a rough one in PBEsol, which in a charged cell gives a BRMIX warning, as it starts from neutral atoms. Every run is a single point at a structure that r²SCAN relaxed in our DFT code, in a cell that a learned potential had quenched. A defect's structure is a minimum from a search about one site. It needn't be the lowest there, nor its charge the stable one. The cell has one defect for about 100 O, and a uniform background cancels any charge. Its O are matched to the perfect film's by the least movement, which also names any vacant site, and a distance from the defect is from the nearest of that site and its H. r²SCAN and LAK are meta-GGAs, and HSE06 is a screened hybrid. A quadrupole coupling, as NMR sees it, is C_Q = eQV_zz/h, where V_zz is the largest principal value in size of the electric field gradient at the nucleus, with the atoms at rest and no spin. η is that tensor's asymmetry, from 0 to 1, and near 1 the sign of C_Q means little. Q is 2.85783 for ²H, −25.58 for ¹⁷O, 772 for ¹¹⁵In, 107 for ⁷¹Ga and 122 for ⁶⁷Zn, in mb (Pyykkö, Mol. Phys. 116, 1328, 2018), the last good to 8%. The cores are frozen, so their polarisation is left out. The atoms described are any H, any hydroxyl's O, the nearest metal to any H on metal and, where electrons are trapped, the nearby metal or pair of metals whose spheres gain most s electrons in r²SCAN. Beside an H, those must also match the metals that hold the electrons in our DFT code. If that leaves no O or no metal, the most changed one is added, which is that within 4 Å whose 1s level the defect moves most, up or down. In, Ga and Zn count as bonded to O within 2.65, 2.35 and 2.5 Å, and to H within 2.45, 2.2 and 2.25, and H to O within 1.3.", "film's_making": "The film is modelled by 8 cubic, periodic and stoichiometric cells of 168 atoms, with no surface and no hydrogen of their own. A learned potential cooled each from a melt, at 10 K/ps from 1,900 to 700 K, at no pressure. r²SCAN relaxed the cells to zero pressure, though a cube keeps a shear stress of about 1 GPa, and aged them: it put a vacancy (neutral, and +2) or a proton at each O, or a hydride beside each metal atom, relaxed, undid that and relaxed again, and kept any form that was over 0.04 eV lower with no O–O or metal–metal bond. A wider search can still find lower ones. A sputtered or ALD film isn't made so, and its structure may differ.", "known_errors": "Against PySCF's r²SCAN with all electrons in 11 small molecules, the gradients at In, Ga and Zn were on average 10 to 12% too small with the usual potentials, and 2 to 4% with semicore ones, which free the next s and p shells. With either they were about 4% too small at O, and 3% too large at H. In four cells of amorphous InGaZnO₄, semicore potentials raised In's by 10%, Ga's by 9% and Zn's by 4%. No value here is corrected for that. In five defects' cells with the usual potentials, a cutoff of 600 eV or four k-points moved an element's in r²SCAN by under 1% on average. No larger cell was tried, and no second code has repeated a film.", "lab_check": "Against seven measured couplings of Zn, Ga and O in crystalline oxides and hydroxides, r²SCAN's median miss was 20%, which misses our bar of 15%, LAK's 20% and HSE06's 18%. r²SCAN's were 20 to 26% too small at three Ga, 43% at the one Zn, and up to 17% too large at three O. With semicore potentials, which we tried afterwards, its median miss was 18%. We found none at In or H, or in a film.", "series": "Quadrupole couplings: oxygen vacancies in amorphous InGaZnO₄", "cell": {"name": "cell 8, site 111", "atoms_with_no_defect": "In24 Ga24 Zn24 O96", "side_Å": 12.92, "film's_density_g/cm³": 5.84}, "charge": "0", "metals_about_the_vacant_site_in_the_perfect_film": "In2Zn2", "atoms_within_4_Å_of_the_defect_or_described_below,_by_their_numbers_in_this_cell,_xyz_in_Å": "the vacant site: 0.00 0.00 0.00; In 5: 0.33 1.68 0.32; Zn 51: 1.79 -0.41 -0.15; In 19: -1.96 -0.45 1.30; O 157: -0.81 -2.13 0.85; O 79: -1.55 1.60 1.48; O 110: -1.38 2.04 -1.22; Ga 32: 0.45 -2.03 2.19; O 135: 2.12 -1.47 1.62; O 78: -0.38 -0.60 3.03; O 130: 2.19 -1.58 -1.68; O 115: -0.18 -0.30 -3.30; Zn 55: 1.02 0.69 3.23; O 151: 1.52 2.20 2.21; O 158: 3.35 0.71 -0.61; In 12: 0.03 2.15 -2.77; O 91: 1.29 3.19 -0.87; Zn 64: -1.40 -3.24 -0.59; Zn 48: 1.76 -0.34 -3.12; O 82: -3.63 -0.96 0.21; In 17: -2.62 2.99 0.37", "about_this_form": ["In r²SCAN this form's highest filled level lies 0.3 to 0.7 eV under the conduction edge. ", "The film doesn't go back once this defect is undone, so its changes include a lasting rearrangement."], "nuclei": [{"nucleus": "¹⁷O of atom 115", "is": "the most changed O within 4 Å", "neighbours_(and_how_many_O_each_metal_has)": "Zn at 1.94 Å (4 O), Zn at 1.95 Å (4 O), Zn at 2.06 Å (5 O), In at 2.51 Å (6 O)", "from_the_defect_Å": 3.32, "in_the_perfect_film": "Zn at 1.90 Å (3 O), Zn at 2.00 Å (4 O), Zn at 2.01 Å (4 O), In at 2.18 Å (6 O)", "moved_from_there_Å": 0.47, "in_the_perfect_film_in_r²SCAN": {"C_Q_MHz": 0.58, "η": 0.07}, "C_Q_MHz": {"r²SCAN": 3.97, "LAK": 3.59, "HSE06": 4.18}, "η": {"r²SCAN": 0.16, "LAK": 0.2, "HSE06": 0.17}}, {"nucleus": "¹¹⁵In of atom 5", "is": "a metal with a share of the trapped electrons", "neighbours": "O at 2.15, 2.21, 2.30 and 2.33 Å; nearest metal Zn at 2.58 Å", "from_the_defect_Å": 1.74, "in_the_perfect_film": "O at 2.11, 2.15, 2.17, 2.22, 2.27 and 2.29 Å; nearest metal In at 3.06 Å", "moved_from_there_Å": 0.52, "s_electrons_gained_in_r²SCAN": 0.16, "in_the_perfect_film_in_r²SCAN": {"C_Q_MHz": -187, "η": 0.62}, "C_Q_MHz": {"r²SCAN": 189, "LAK": 197, "HSE06": 203}, "η": {"r²SCAN": 0.61, "LAK": 0.71, "HSE06": 0.7}}, {"nucleus": "⁶⁷Zn of atom 51", "is": "a metal with a share of the trapped electrons", "neighbours": "O at 1.97, 1.98 and 2.09 Å; nearest metal In at 2.58 Å", "from_the_defect_Å": 1.84, "in_the_perfect_film": "O at 1.90, 1.96, 1.99 and 2.01 Å; nearest metal Zn at 3.03 Å", "moved_from_there_Å": 0.18, "s_electrons_gained_in_r²SCAN": 0.06, "in_the_perfect_film_in_r²SCAN": {"C_Q_MHz": -12.8, "η": 0.39}, "C_Q_MHz": {"r²SCAN": 13.3, "LAK": 13.5, "HSE06": 13.8}, "η": {"r²SCAN": 0.71, "LAK": 0.82, "HSE06": 0.82}}], "other_atoms_within_4_Å": {"columns": "the atom (and its neighbours), its distance from the defect in Å, C_Q in MHz in the perfect film in r²SCAN, the same here in r²SCAN, LAK and HSE06, and η here in r²SCAN", "rows": ["In 19 (5 O, was 6 O) 2.40 139 191 188 204 0.55", "O 157 (InGaZn) 2.43 4.71 4.95 4.58 5.22 0.37", "O 79 (In3) 2.67 3.07 3.80 3.51 3.97 0.68", "O 110 (In3Zn) 2.75 4.19 3.92 3.54 4.27 0.87", "Ga 32 (4 O) 3.01 11.8 7.4 7.4 7.7 0.91", "O 135 (Ga2Zn) 3.05 4.07 4.37 4.01 4.53 0.75", "O 78 (In2GaZn) 3.11 2.75 3.24 3.05 3.38 0.77", "O 130 (Zn4) 3.18 1.60 2.47 2.25 2.56 0.22", "Zn 55 (4 O) 3.45 37.4 36.0 36.5 36.6 0.60", "O 151 (In3Zn) 3.47 2.16 1.58 1.49 1.63 0.36", "O 158 (InZn2) 3.48 5.09 4.42 4.04 4.69 0.74", "In 12 (6 O) 3.50 -240 266 264 278 0.77", "O 91 (In4) 3.55 2.69 -2.47 -2.31 -2.54 0.73", "Zn 64 (4 O) 3.57 21.3 17.2 17.5 17.4 0.56", "Zn 48 (4 O) 3.60 16.9 11.4 11.6 11.9 0.81", "O 82 (In2Ga) 3.76 4.82 4.93 4.53 5.22 0.32", "In 17 (5 O) 3.99 -215 -285 -281 -299 0.80"]}, "run_times": ["r²SCAN ground state, with core levels and field gradients, in VASP, 2 runs (167 to 168 atoms): 492 to 607 s each on 16 vCPUs (AMD EPYC).", "LAK ground state, with core levels and field gradients, in VASP (167 atoms): 1,066 s on 16 vCPUs (Intel Xeon).", "HSE06 ground state, with core levels and field gradients, in VASP (167 atoms): 2,777 s on 16 vCPUs (AMD EPYC)."]}